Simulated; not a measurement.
{"title": "Diffusion of Sc through Ni₂Al₃, by Al vacancies", "series": ["Guests in Ni₂Al₃, on the Al site", "Sc in intermetallic compounds, on a host atom's site"], "method": "Plane-wave PAW DFT in our DFT code, in a neutral periodic cell of the ideal crystal, of fixed size, at 0 K, with no zero-point energy or spin–orbit coupling. The learned potential PET-MAD-S 1.6 proposed starting structures, and gives none of the values. r²SCAN relaxed them with quicker settings: a 2×2×2 k-mesh, a smearing of 0.2 eV, coarser grids, larger cores for a host's late metals, and plane waves that fade out around 390 eV. r²SCAN's energies are single points at those structures, on a 6×6×6 mesh (interpolated from a coarser one) with that cutoff at 510 eV and a search for lower electronic and magnetic states, and are extrapolated from a smearing of 0.1 eV to none. PBEsol, RPBE and optB86b-vdW gave single points on the coarse mesh, with spin only where r²SCAN has moments and with those structures stretched to each one's own lattice, and take r²SCAN's correction for the mesh.", "search": "The potential found 23 forms and tried 83 paths between them. r²SCAN then made 21 relaxations, screened the saddles that could matter by single points, and made 6 climbing-image elastic bands, from bent starts. No saddle's vibrations were calculated. The search allows one vacancy, within 5.2 Å of the guest, and at most one host atom on a wrong site, so it leaves out clusters of vacancies. This is diffusion through the perfect lattice, while in a real film grain boundaries are often much faster.", "definitions": "The migration barrier is the highest saddle of the lowest path found on which the guest can travel without end, over the defect's lowest form. The pair has to travel as a whole, so the vacancy must also get round the guest, or leave it and come back. A binding energy is positive where the two attract. The activation energies are the highest saddle over the lone guest on its site, with and without the cost of making the vacancy, and hold at low temperature while few guests are paired. But where a vacancy costs less than the binding energy, most guests on these sites are paired in equilibrium, so the one with equilibrium vacancies counts from the pair, and equals the migration barrier. Clusters aren't allowed for. A guest that prefers another sort of site has to pay that difference too. A removed host atom goes to a reservoir at either of two limits. Each is where the host meets that pure element (face-centred cubic Ni; face-centred cubic Al) or, if that comes first, where the other element's vacancies cost nothing. Each method has its own limits, which are named as in r²SCAN. These are outer bounds, which ignore antisites, the host's other compounds and any that the guest would form. A relaxation volume is by how much the defect would swell the crystal at a fixed shape (which the bulk modulus also assumes), and directions are on the conventional cell's three axes.", "known_errors": "Against measurements, the main method's activation energies with equilibrium vacancies, taken at a pure element's chemical potential or midway between the two and not at these records' narrower limits, were 51% off on average (2.25 eV, and at worst 101% too high, for Mo in MoSi₂) for 10 cases in TiC, ZrC, NbC, NiAl, MoSi₂, TiSi₂, CoSi₂ and TiN, and 9 were too high. That misses our mark for the values. The other functionals erred alike. The cell's size and the search's limits explain a part. The rest, which wasn't tested, is probably that real samples are off stoichiometry, and diffuse by clusters of defects or along boundaries. So diffusion in a real film may be many decades faster. The barrier wasn't checked apart from the other terms. In tests, a final mesh 1.6 times as dense moved 9 barriers by 0.01 eV on average (0.4% of their size, and 0.03 eV at most), and 21 vacancies' formation energies by 0.03 eV on average (1.4% of their size, and 0.13 eV at most). Cells of twice the size moved 14 barriers by 0.09 eV on average (3.0% of their size, and 0.39 eV at most), and 12 vacancies' formation energies by 0.07 eV on average (2.3% of their size, and 0.29 eV at most). VASP in our DFT code's place moved 7 barriers by 0.01 eV on average (0.3% of their size, and 0.02 eV at most), and 4 vacancies' formation energies by 0.01 eV on average (0.3% of their size, and 0.02 eV at most). The search can miss a lower path or form. Of 53 routes that a test searched again, twice as hard and with other potentials, 4 ended with a saddle or a resting form over 0.1 eV lower, and 2 with one that much higher, by up to 23% of the barrier. Binding energies are less sure in proportion. The denser mesh moved 7 of them by 0.03 eV on average (9% of their size, and 0.06 eV at most), and the larger cells moved 10 by 0.04 eV (10%, and 0.14 eV at most).", "doubts": ["Some of these results are doubtful; see the notes after them."], "host": {"name": "Ni₂Al₃", "structure": "Ni₂Al₃ type", "space_group": "P-3m1 (164)", "r²SCAN lattice constants, Å": [4.005, 4.005, 4.869], "r²SCAN bulk modulus, GPa": 145, "supercell": "90 sites, at least 11.96 Å from their images", "formation energy, eV per atom": {"r²SCAN": -0.64, "PBEsol": -0.62, "RPBE": -0.6, "optB86b-vdW": -0.62}, "r²SCAN mean Bader charges, e": {"Ni": -2.75, "Al": 1.83}, "r²SCAN chemical potentials, in eV from the pure elements'": {"Ni-rich": {"Ni": 0.0, "Al": -1.06}, "Al-rich": {"Ni": -1.6, "Al": 0.0}}}, "values": {"migration barrier, eV": {"r²SCAN": 1.46, "PBEsol": 1.37, "RPBE": 1.24, "optB86b-vdW": 1.25}, "vacancy's formation energy, eV": {"against pure Al": {"r²SCAN": 3.22, "PBEsol": 3.15, "RPBE": 2.77, "optB86b-vdW": 2.96}, "Ni-rich": {"r²SCAN": 2.15, "PBEsol": 2.12, "RPBE": 1.78, "optB86b-vdW": 1.93}, "Al-rich": {"r²SCAN": 3.22, "PBEsol": 3.15, "RPBE": 2.77, "optB86b-vdW": 2.96}}, "activation energy with equilibrium vacancies, eV": {"Ni-rich": {"r²SCAN": 2.83, "PBEsol": 2.61, "RPBE": 2.35, "optB86b-vdW": 2.45}, "Al-rich": {"r²SCAN": 3.89, "PBEsol": 3.64, "RPBE": 3.34, "optB86b-vdW": 3.48}}, "binding energy of the lowest pair, eV": {"r²SCAN": 0.79, "PBEsol": 0.88, "RPBE": 0.67, "optB86b-vdW": 0.73}, "activation energy at a fixed concentration of vacancies, eV": {"r²SCAN": 0.68, "PBEsol": 0.49, "RPBE": 0.57, "optB86b-vdW": 0.52}, "the path's highest hop that moves the guest": {"in which": "the guest moves 1.55 Å", "its top over the lowest pair, eV": {"r²SCAN": 0.21, "PBEsol": 0.29, "RPBE": 0.21, "optB86b-vdW": 0.26}}, "directions": "That barrier is for travel within the (0 0 1) plane or any equivalent. A vacancy that goes further than 5.2 Å from the guest wasn't tried, and might open more directions at that barrier.", "migration barrier in all three dimensions (an upper bound), eV": {"r²SCAN": 1.8, "PBEsol": 1.75, "RPBE": 1.55, "optB86b-vdW": 1.59}, "agreement": "r²SCAN, PBEsol, RPBE and optB86b-vdW put the migration barrier from 1.24 to 1.46 eV, a spread of 15% of r²SCAN's value."}, "rates": {"about": "Each is log₁₀ of a rate in s⁻¹, as ν exp(−E/kT) with that functional's energy. ν is 4.6 THz, the frequency in a sine-shaped well of the limiting hop's r²SCAN height, length and mass. That leaves out the entropy and the number of equivalent hops, which can add two or more decades, and an error of 0.1 eV is 0.75 decades at 400 °C.", "one pair's passages over the highest saddle": {"100 °C": {"r²SCAN": -7.1, "PBEsol": -5.8, "RPBE": -4.1, "optB86b-vdW": -4.2}, "400 °C": {"r²SCAN": 1.7, "PBEsol": 2.4, "RPBE": 3.3, "optB86b-vdW": 3.3}, "800 °C": {"r²SCAN": 5.8, "PBEsol": 6.2, "RPBE": 6.8, "optB86b-vdW": 6.8}}}, "the lowest form, in r²SCAN": {"form": "The guest is on a site of Al, 0.46 Å from its centre. Empty or shared site: Ni (2.1 Å from the guest). An atom of Ni (2.4 Å from the guest) stands on a site of Al.", "guest's nearest atoms' distances, Å": {"Ni": [2.45, 2.55, 2.78, 2.79, 2.79], "Al": [2.94, 2.94, 3.06, 3.06]}, "guest's Bader charge, e": 1.52, "guest's Bader volume, Å³": 12.0, "guest's moment, μB": 0.0, "relaxation volume, Å³": -1.8, "atoms around the guest (x y z from it, Å)": "Ni -1.90 1.10 1.08; Ni -1.80 1.04 -1.47; Ni 0.22 -0.13 -2.77; Ni 2.22 1.04 -1.33; Ni 0.21 -2.44 -1.33; Al 0.23 -2.74 1.05; Al 2.49 1.17 1.05; Al 0.22 2.19 -2.13; Al -1.78 -1.29 -2.13; Al 2.20 -1.27 -2.04; Al -1.71 -1.19 2.63; Al 0.18 2.08 2.63"}, "the highest saddle, in r²SCAN": {"on a hop in which": "an atom of Al moves 2.37 Å", "that atom's nearest atoms' distances, Å": {"Ni": [2.24, 2.24]}, "guest's nearest atoms' distances, Å": {"Ni": [2.47, 2.54, 2.55, 2.59, 2.59], "Al": [2.82, 2.83, 2.85, 2.93, 2.95, 2.97]}, "guest's Bader charge, e": 1.51, "guest's Bader volume, Å³": 10.5, "guest's moment, μB": 0.0, "relaxation volume, Å³": 5.4, "atoms around the guest (x y z from it, Å)": "Ni 0.02 -0.03 2.47; Ni -1.98 1.16 -1.09; Ni 0.02 -0.03 -2.55; Ni 2.05 1.15 -1.07; Ni 0.01 -2.36 -1.07; Al 2.13 1.19 1.42; Al 0.01 -2.46 1.41; Al -2.22 1.14 1.36; Al -2.02 -1.18 -1.77; Al 0.02 2.30 -1.84; Al 2.03 -1.19 -1.81"}, "path": {"about": "Energies here are r²SCAN's with the quicker settings, over form A, which is the lowest with the final ones. These hops can be repeated without end, and each round advances the guest by 2.0 Å along [1 0 0] on average.", "forms": {"A": {"energy, eV": 0.0, "form": "The guest is on a site of Al, 0.46 Å from its centre. Empty or shared site: Ni (2.1 Å from the guest). An atom of Ni (2.4 Å from the guest) stands on a site of Al."}, "B": {"energy, eV": 0.08, "form": "The guest is on a site of Al, 0.59 Å from its centre. Empty site: Al (2.1 Å from the guest)."}, "C": {"energy, eV": 0.87, "form": "The guest is on a site of Al, 0.08 Å from its centre. Empty site: Al (4.0 Å from the guest)."}, "D": {"energy, eV": 0.85, "form": "The guest is on a site of Al, 0.05 Å from its centre. Empty site: Al (4.8 Å from the guest)."}}, "hops": [{"from": "B", "to": "C", "in which": "an atom of Al moves 2.32 Å", "top, eV": 1.14}, {"from": "C", "to": "D", "in which": "an atom of Al moves 2.37 Å", "top, eV": 1.5}, {"from": "D", "to": "C", "in which": "an atom of Al moves 2.37 Å", "top, eV": 1.5}, {"from": "C", "to": "B", "in which": "an atom of Al moves 2.32 Å", "top, eV": 1.14}, {"from": "B", "to": "B", "in which": "the guest moves 1.55 Å", "top, eV": 0.23}]}, "notes_on_the_results": {"doubts": ["A host atom's hop limits the path, and atoms can take wrong sites well under its top. Cycles with two host atoms on wrong sites weren't tried, so the barrier is an upper bound.", "The host's atoms are arranged otherwise in the lowest pair than round the lone vacancy. The other methods take r²SCAN's choice for each, which may itself make their binding energies differ."]}, "run_times": ["r²SCAN relaxation of the perfect supercell, in our DFT code (90 atoms): 26 s on 16 vCPUs (AMD EPYC).", "r²SCAN single points at the full cutoff, on the fine mesh with a search for lower electronic states, and on the coarse mesh, in our DFT code, 8 runs (89 to 90 atoms): 24 to 32 s each on one H100.", "single points in PBEsol, RPBE, optB86b-vdW, in our DFT code, 4 runs (89 to 90 atoms): 9 to 22 s each on one H100.", "relaxations of a reference crystal or molecule in each functional, in our DFT code, 8 runs (1 to 5 atoms): 6 to 34 s each on 8 vCPUs (AMD EPYC, Intel Xeon).", "a search for forms and paths with the learned potential PET-MAD-S 1.6, which only proposes structures (89 atoms): 698 s on 8 vCPUs (AMD EPYC).", "a stretch of the search for the lowest path, which is many r²SCAN relaxations and elastic bands, in our DFT code (89 atoms): 105 s on one H100.", "a search for single sites' forms with the learned potential PET-MAD-S 1.6, which only proposes structures, 2 runs (89 to 90 atoms): 107 to 449 s each on 4 vCPUs (AMD EPYC).", "r²SCAN relaxations of one site, in our DFT code, 2 runs (89 to 90 atoms): 63 to 208 s each on 8 vCPUs (AMD EPYC, AMD EPYC 9755)."]}